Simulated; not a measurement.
{"formula": "GaP", "space_group": "P6_3mc", "property": "point defect", "of": {"defect": "interstitial H"}, "method": {"name": "r²SCAN supercell at one k-point, searched from several starting structures in PBEsol, corrected for its size, and set against HSE06's band edges", "program": "VASP 6.6.1, with our DFT code for the band edges and the permittivity, and pydefect 0.10.1 for the correction", "known_error": "Hydrogen's levels were 0.07 eV from measured ones on average in eight semiconductors; formation energies were 0.5 eV off for Schottky and Frenkel pairs, nearly all in halides, and a like calculation of neutral oxygen vacancies was 0.8 eV off."}, "notes": ["Charges from +1 to −1 were calculated, in a supercell of 48 atoms whose images lie 10.0 Å apart. There, at one mean-value k-point, away from Γ, VASP relaxed twelve defect structures with PBEsol, and then, with r²SCAN, the best at each charge that the defect held. A relaxation stops, often at its first step in the second functional, once it is predicted to gain under 4 meV more in the first or 8 meV in the second, and that gain is counted. One that runs out of steps may have up to 50 meV left. The size correction (after Kumagai and Oba) uses a static permittivity of 10.9 to 11.6 by axis.", "H₂ is taken as no richer than at 1000 K and 1 bar, and all else is at 0 K.", "Only the nearest neighbours are listed, so longer bonds may be left out.", "The remaining notes are on the crystal's structure and ground state.", "The gap in r²SCAN is typically 20 to 30% too narrow, by our tests."], "structure": {"cell": {"a": 3.844, "c": 6.334}, "sites": [["Ga", "2b", "1/3", "2/3", 0], ["P", "2b", "1/3", "2/3", 0.3739]], "relaxed_in": "r²SCAN", "starting_structure": "a calculated one from the Open Quantum Materials Database"}, "values": {"host_band_gap_eV": 2.17, "stable_charges": [1, -1], "transition_levels": [{"charges": "+1/-1", "above_valence_band_eV": 1.09, "below_conduction_band_eV": 1.07}], "formation_energy_with_fermi_level_at_valence_band_top_eV": {"+1": 1.31, "0": 2.63, "-1": 3.5}, "formation_energy_with_fermi_level_in_mid_gap_eV": 2.39, "growth_for_these_energies": {"favours_the_defect": "most", "chemical_potentials_from_elements_at_0_K_eV": {"H": -0.71}, "in_equilibrium_with": ["H₂ gas at 1000 K and 1 bar"]}, "capture_of_a_carrier": {"charge_before": 0, "captures": "electron", "zero_phonon_line_eV": 1.3, "relaxation_energy_eV": 0.81, "mean_phonon_energy_meV": 43, "huang_rhys_factor": null, "classical_barrier_to_nonradiative_capture_eV": 0.07, "emission_peak_if_radiative_eV": null, "emission_width_at_300_K_eV": null}}, "ground_state": {"method": "r²SCAN", "program": "our DFT code", "energy_above_hull_meV_per_atom": 10, "magnetic_order": "none"}, "notes_on_the_results": {"notes": ["Aligned by the mean electrostatic potential, HSE06's valence-band top lies 0.24 eV below r²SCAN's, and its conduction-band bottom 0.19 eV above r²SCAN's, whose gap is 1.73 eV with the supercell's settings. Unless it is said below, a deep level stays put while those edges move, so its depth changes by that edge's shift.", "The level (+1/−1) takes more than one electron at once (negative U), and there the charge 0 lies 0.23 eV higher.", "At a charge of +1, it has 1 P at 1.40 Å. At a charge of −1, it has 1 Ga at 1.70 Å.", "At a charge of 0 the defect can capture an electron from the conduction-band bottom, which frees 1.30 eV. The atoms then move, by 5.9 amu^½ Å in mass-weighted distance, and give 0.81 eV to phonons, so the emission peaks at 0.49 eV. Of that relaxation, 0.02 eV is the correction for the cell's size, mostly for the ions' polarisation beyond it. The motion and its forces are only those within the cell. By the forces that set off that motion, the phonons' mean energy is 43 meV, and so the Huang–Rhys factor is 19. That makes the band 0.44 eV wide at half its height in the cold, and 0.53 eV at 300 K. The two states' parabolas cross 0.07 eV up, which is the classical barrier to capture without light. Any error in HSE06's gap passes into these energies. This capture is at the level (0/−1), 0.86 eV above the valence-band top and 1.30 eV below the conduction-band bottom. That isn't among the levels above, since the state at a charge of 0 misses being stable by 0.23 eV where it comes nearest. In that state, with one unpaired electron and 52% of the atoms' spin on one Ga and one H, it has 1 P at 1.51 Å. Stiff modes rule the phonons' mean energy, and far softer ones the atoms' motion, so that Huang–Rhys factor can't be trusted. By these energies so much of what the capture frees goes to phonons that it would hardly give light, so its peak and width are only for information. In our tests in GaN, this method's emission peaks were 0.15 to 0.9 eV too low.", "The remaining notes are on the crystal's structure and ground state.", "The crystal lies 10 meV per atom above another structure of this formula, a measured one (COD 9008846) in space group F-43m."]}, "run_times": {"this_property": ["Our DFT code, r²SCAN single point (4 atoms, 144 k-points): 5 s on 4 vCPUs (Intel Xeon Platinum 8375C).", "Our DFT code, HSE06 single point with band energies (4 atoms, 144 k-points, bands at 2 k-points): 13 s on 16 vCPUs (AMD EPYC).", "Our DFT code, r²SCAN single point with band energies (4 atoms, 320 k-points, bands at 4 k-points): 5 s on 4 vCPUs (AMD EPYC).", "Our DFT code, r²SCAN DFPT Γ-point phonons, permittivity and Born charges with their ground state (4 atoms, 245 k-points, 600-point k-mesh for the density and further k-points of its own for the field's response): 34 s on 4 vCPUs (AMD EPYC).", "pydefect, finite-size charge corrections, 14 runs: 2 to 3 s each on 4 vCPUs (AMD EPYC), summing to 32 s.", "Its runs, timed or not, include those on the perfect crystal, and any on an element, but not those behind its hull of competing phases."]}}